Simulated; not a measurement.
{"formula": "SnSi2O6", "space_group": "C2/c", "property": "Bader charges", "method": {"name": "r²SCAN, with Bader's analysis of the density", "program": "our DFT code", "known_error": "In our tests on over 100 crystals, our DFT code's and VASP's mean charges of an element differed by 0.01 e in the median, and by about 0.3 e at most, in perchlorates, where our DFT code's match a calculation with all the electrons."}, "notes": ["Sites are numbered by element in the order of the structure's list, and are given only where an element's atoms differ by 0.05 e or more.", "A Bader charge is not an oxidation state: in a salt it's usually smaller, and in an alloy it also counts how the atoms share the space.", "Our own script averages the atoms' charges, and gives any maximum of the density on a bond between two like atoms of a non-metal or metalloid to those atoms.", "The values leave out spin–orbit coupling.", "The remaining notes are on the crystal's structure and ground state.", "The gap in r²SCAN is typically 20 to 30% too narrow, by our tests."], "values": {"mean_charges_e": {"Sn": 2.67, "Si": 3.35, "O": -1.56}, "charges_of_unlike_sites_e": {"O1": -1.48, "O2": -1.68, "O3": -1.52}, "mean_basin_volumes_Å3": {"Sn": 9.9, "Si": 2.7, "O": 15.5}}, "structure": {"cell": {"a": 9.703, "b": 8.918, "c": 5.355, "beta": 109.58}, "sites": [["Sn", "4e", 0, 0.1085, 0.25], ["Si", "8f", 0.1982, 0.4163, 0.2387], ["O", "8f", 0.1195, 0.0689, 0.6461], ["O", "8f", 0.143, 0.4934, 0.462], ["O", "8f", 0.1474, 0.2452, 0.1973]], "relaxed_in": "r²SCAN", "starting_structure": "a calculated one from the Materials Project"}, "ground_state": {"method": "r²SCAN", "program": "our DFT code", "energy_above_hull_meV_per_atom": 52, "magnetic_order": "none"}, "run_times": {"this_property": ["Our DFT code, r²SCAN single point with Bader charges (18 atoms, 175 k-points): 9 s on 16 vCPUs (AMD EPYC)."]}}